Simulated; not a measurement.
{"formula": "BaSrTiO4", "space_group": "I4mm", "property": "large polarons", "method": {"name": "r²SCAN, by Fröhlich's model and Feynman's solution of it, from the band masses, the Born charges and the vibrations at Γ", "program": "dft", "known_error": "In our tests on six simple semiconductors and halides, the electrons' coupling lay within 20% of the value that follows from measurements in five (listed by Devreese, arXiv:cond-mat/0004497) and was half of it in CuCl (whose measured phonon we took from memory), and holes, edges of d or f bands and compounds of Pb, Bi or Po weren't tested."}, "notes": ["Masses are in electron masses, at the polar phonons' energy from each band edge, and α is the Fröhlich coupling. The model leaves out short-range forces, which can trap a carrier whatever its α.", "Here k is in the reciprocal vectors of the cell that is given.", "The remaining notes are on the crystal's structure and ground state.", "The gap in r²SCAN is typically 20 to 30% too narrow, by our tests."], "caution": "Some of these results are doubtful; see the notes after them.", "structure": {"cell": {"a": 3.95, "c": 13}, "sites": [["Ba", "2a", 0, 0, 0], ["Sr", "2a", 0, 0, 0.2888], ["Ti", "2a", 0, 0, 0.6498], ["O", "2a", 0, 0, 0.4952], ["O", "2a", 0, 0, 0.8003], ["O", "4b", 0, 0.5, 0.1524]], "relaxed_in": "r²SCAN", "starting_structure": "a calculated one from the Alexandria database"}, "values": {"electron_frohlich_coupling": 3.21, "electron_polaron_binding_meV": 219, "electron_polaron_mass_m_e": 2.3, "hole_frohlich_coupling": null, "hole_polaron_binding_meV": null, "hole_polaron_mass_m_e": null, "mean_longitudinal_polar_phonon_meV": 68}, "ground_state": {"method": "r²SCAN", "program": "dft", "energy_above_hull_meV_per_atom": 24, "magnetic_order": "none"}, "notes_on_the_results": {"notes": ["ε∞ is 4.66 and ε₀ is too large to be sure of, and 1/ε∞ − 1/ε₀, as a mean over directions, is 0.211. The longitudinal polar modes that screen most lie between 39 and 81 meV.", "Electrons, at Γ: the conductivity mass is 0.72, and α uses ⟨√m⟩² = 1.1. Summed over the polar modes, α is 3.21, and with a mean phonon of 65 meV the length √(ħ/2mω) is 7.4 Å. The polaron is bound by 219 meV, and its mass is 2.3. With the band's anisotropy, the coupling adds to the polaron's mass, to first order, as α = 4.66 would in a round band. By direction and band, the masses run from about 0.46 to 140 or more, so one mass stands for them only roughly. Many carriers would lie further from the edge than the band was followed, so the conductivity mass and the polaron's mass are rough.", "Holes, at a point near k = (0.27, 0, 0): the conductivity mass is 2.2, and α uses ⟨√m⟩² = 2.1. Summed over the polar modes, α is 4.39, and with a mean phonon of 69 meV the length √(ħ/2mω) is 5.1 Å. The polaron is bound by 321 meV, and its mass is 7.1. So heavy a carrier, with so short a length, may really be a small polaron, which this model doesn't describe. None of these numbers for the holes counts as a value, since in r²SCAN another valley at the zone-boundary point k = (0.5, 0.5, 0), or a flat stretch of the band, lies within 0.05 eV of their edge, and the model leaves that out.", "Each band within 0.12 eV of an edge is calculated out to 0.4 Å⁻¹ from it, and interpolated smoothly between the calculated directions. The conductivity mass is from the carriers' mean squared speed in those bands, by Boltzmann's weights. Their kT is set to two fifths of the phonons' energy, so that a parabolic band's current would be carried at that energy.", "For the coupling and the range of masses, a band is taken as a parabola in each direction, which understates α and the polaron's mass where it flattens further out. Where it doesn't reach the phonons' energy, the parabola is fitted where it comes nearest to that, and is rough. In the coupling, a split-off band counts by its Boltzmann factor at 300 K, or is left out if it's over 0.04 eV away and flat in some direction. A polaron's mass is the conductivity mass times the factor that Feynman's whole solution gives for the ellipsoid that best fits its band."]}, "run_times": {"this_property": ["r²SCAN DFPT Γ-point phonons, permittivity and Born charges with their ground state (7 atoms, 147 k-points, further k-points of its own for the field's response): 12 s on 16 vCPUs (AMD EPYC).", "r²SCAN single point with band energies, 5 runs (7 atoms, 100 k-points): from 5 s (bands at 1 k-point) to 11 s (bands at 98 k-points) on 4 vCPUs (AMD EPYC), summing to 37 s.", "r²SCAN single point with band energies (7 atoms, 100 k-points, bands at 169 k-points): 16 s on 4 vCPUs (Intel Xeon).", "Together these used 6.7 vCPU-minutes."]}}